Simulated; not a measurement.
{"fragment": "Al(N(CH3)2)3", "formula": "AlC6H18N3", "covered_by": "Cu*, 40 in the cell, or 21.9 a nm²", "face": "θ-CuAl₂(001)", "about": "Part of a network of reactions for the thermal atomic layer deposition of CuAl2 on itself. The slab was cut from the crystal at rev-vdW-DF2's lattice (a = 6.044, c = 4.870 Å), and is 7.1 Å thick, with its lowest 55% of atoms held and Al outermost. In rev-vdW-DF2 it had the lowest surface energy of 29 endings of 9 low-index faces that aren't polar, each in its smallest cell, at chemical potentials midway between those of the film's equilibria with its two neighbouring solids. In rev-vdW-DF2's tests of this slab with Cl, CO and an adatom, a finer k-mesh than the energies' moved an energy of adsorption by up to 0.07 eV (5.8%), a wider cell (where the site was the same) by 0.02 eV (1.8%), and more held layers by 0.10 eV (8.0%), where the percentages are of those energies' mean size. The film is taken to be this form of the crystal, though it may grow in another, or be amorphous.", "method": "Plane-wave PAW DFT in our DFT code. rev-vdW-DF2 made the structures and vibrations, from starts that learned potentials proposed, and r²SCAN+rVV10, optB88-vdW and RPBE are single points on those structures. optB88-vdW is close kin to rev-vdW-DF2, so their agreement shows little. RPBE has no dispersion, so it binds large fragments too weakly, to the slab and to each other. A star marks what is adsorbed. Energies are electronic, with no zero-point energy unless they say so. PET-MAD ran with D3 dispersion. The slab is Al80Cu30, with its lowest 60 atoms held, in a cell of 1.83 nm² by 27.5 Å, with a dipole correction. Its k-mesh is 2×2 shifted for structures and 3×3 for energies, which are extrapolated from a Gaussian smearing of 0.2 eV. Each energy had a search for lower electronic states. rev-vdW-DF2's also tested for a magnet, and the other methods have spin only where it found one. In a bond or a structure the slab's atoms are marked (s) and the layer's (l), and z is from the slab's highest atom under the layer alone. Atoms count as bonded within 1.22 times the sum of their covalent radii plus 0.1 Å, and hollows of different stacking aren't told apart. Wavenumbers are with the slab held still, so by the reduced mass the stretch of a bond to one of its atoms is too low, by up to about half where that atom is much the lighter. The layer is held still too, so the stretch of a heavy atom's bond to one of its light atoms can be several times too low. The layer serves as the surface. Its atoms stay near their places in the lowest arrangement found in which all touch the slab, and none of the slab's moves by over about 1.8 Å. Each energy is taken against that layer alone. Whatever the equation names is added to the whole layer. Whether such a layer would form, or last at a process's temperature, isn't tested here.", "the_layer_alone_in_rev-vdW-DF2": {"copies_by_their_bonds": {"Cu to 1 Al": 15, "Cu to 4 Al": 12, "Cu to 6 Al and 2 Cu": 3, "Cu to 2 Al": 3, "Cu to 3 Al and 1 Cu": 2, "Cu to 3 Al": 2, "Cu to 7 Al and 2 Cu": 1, "Cu to 6 Al and 1 Cu": 1, "Cu to 6 Al": 1}, "contacts_of_bonding_length_between_copies": {"Cu–Cu": 100}, "it_rebuilds_the_face": "It moves atoms of the slab by up to about 1.6 Å."}, "known_errors": ["Against 9 binding energies of H, O and small molecules on Ru, Rh and Ir, derived from measurements, the mean absolute error was 0.33 eV (29% of the mean size) in rev-vdW-DF2, 0.49 (43%) in r²SCAN+rVV10, 0.33 (29%) in optB88-vdW and 0.29 (25%) in RPBE. In rev-vdW-DF2, all of them were too strong. RPBE's error is mostly that of NH₃ and two alkanes, which it binds too weakly or not at all. In rev-vdW-DF2, 7 differences between them of over 0.2 eV (0.61 on average) were 25% off, and 100% had the right sign. So rev-vdW-DF2 missed our pass mark (0.2 eV and 25%, with differences under 50% off and 85% right in sign). Trends between faces are barely tested. No measured case had a halogen, a precursor or a large ligand, or was on Mo or a compound.", "In all 26 whole reactions that were checked against tabulated enthalpies (of metal halides, carbonyls and RuO₄), all four methods put the way from the gaseous precursor to the film too far uphill, by a mean 1.6 to 1.9 eV a molecule (47% to 57% of the mean size). Their spread doesn't show this error, and how it's shared among the steps is unknown.", "That check is of clean faces. Among spectators only two values were checked, water's binding among O on Ru and CO's barrier to burning among O on Rh (with 0.44 of a layer, against the measured 0.5), and the mean absolute error was 0.18 eV (20% of the mean size) in rev-vdW-DF2, 0.33 (37%) in r²SCAN+rVV10, 0.18 (21%) in optB88-vdW and 0.27 (30%) in RPBE. These are too few for a pass.", "A lower arrangement may exist. A fragment that is no step's reactant has seldom had such a start.", "Of 161 random states and tops on covered faces, a search twice as long from another seed found one lower by over 0.1 eV for 29 (18%), by 1.12 eV at most, and only a higher one for 25. It found one for 1 of the 2 that had none.", "In 14 random cases with no spin in the narrower cells, VASP's r²SCAN+rVV10 gave the saddles' heights over their two ends within 0.008 eV of this program's on average (1.0% of their mean size), and 0.04 eV at worst."], "search": "The learned potential PET-MAD relaxed 112 starts, and then 96 changes to the lowest. The starts brought the free molecule down onto the layer, and as that could bond its centre to the surface, 72 more were docked. Another learned potential relaxed the lowest again, with more starts. DFT relaxed 4 of the proposed structures.", "reaction": "Al(N(CH3)2)3(g) → Al(N(CH3)2)3*", "its_energy_eV": {"covered": {"rev-vdW-DF2": -2.98, "r²SCAN+rVV10": -3.57, "optB88-vdW": -3.06, "RPBE": -0.97, "range": "2.60 eV, 98% of their mean size (0.59 eV without RPBE)", "signs": "agree"}, "clean": {"rev-vdW-DF2": -2.69, "r²SCAN+rVV10": -2.92, "optB88-vdW": -2.8, "RPBE": -1.07}}, "rise_from_the_clean_face_eV": {"rev-vdW-DF2": -0.29, "r²SCAN+rVV10": -0.66, "optB88-vdW": -0.27, "RPBE": 0.1, "range": "0.76 eV, 230% of their mean size (0.39 eV without RPBE)", "signs": "differ, but only by RPBE's"}, "in_rev-vdW-DF2": {"bonded": "Al to 4 Cu; N to 1 Cu (×3)", "bonded_on_the_clean_face": "Al to 3 Al; N to 1 Al (×2)", "bonds_to_the_slab_Å": {"Al1–Cu(l)": [2.47, 2.64, 2.69, 2.81], "N6–Cu(l)": [2.1], "N15–Cu(l)": [2.08], "N24–Cu(l)": [2.05]}, "own_bonds_Å": {"Al1–N6": 1.9, "C2–N6": 1.47, "N6–C7": 1.48, "Al1–N15": 1.9, "C11–N15": 1.48, "N15–C16": 1.48, "Al1–N24": 1.91, "C20–N24": 1.47, "N24–C25": 1.47}, "bader_charge_e": 0.12, "bader_charges_e": {"Al1": 2.21, "C2": 0.32, "N6": -1.32, "C7": 0.3, "C11": 0.3, "N15": -1.32, "C16": 0.32, "C20": 0.31, "N24": -1.31, "C25": 0.32}, "work_function_eV": {"the_layer_alone": 4.74, "with_it": 3.95}, "wavenumbers_cm-1": "54 68 73 98 117 132 158 160 169 174 194 199 211 226 235 246 253 282 319 330 343 353 357 399 412 418 424 517 573 588 908 910 917 1020 1023 1029 1079 1082 1084 1096 1100 1112 1127 1128 1132 1210 1213 1217 1382 1387 1388 1406 1411 1412 1415 1424 1431 1432 1436 1438 1445 1446 1450 1454 1456 1462 2857 2871 2872 2880 2884 2887 2904 2919 2926 2930 2938 2945 2982 2997 2999 3006 3082 3086", "structure_Å": "Al1 0.00 0.00 4.01; C2 -1.31 -2.31 5.36; H3 -0.36 -2.85 5.31; H4 -1.43 -1.90 6.38; H5 -2.12 -3.04 5.19; N6 -1.39 -1.24 4.35; C7 -2.74 -0.65 4.44; H8 -3.51 -1.43 4.29; H9 -2.90 0.11 3.66; H10 -2.91 -0.19 5.43; C11 -1.51 2.43 4.50; H12 -1.42 3.53 4.45; H13 -2.10 2.18 5.41; H14 -2.07 2.11 3.62; N15 -0.17 1.81 4.55; C16 0.52 2.35 5.74; H17 -0.05 2.11 6.66; H18 0.61 3.44 5.67; H19 1.53 1.93 5.84; C20 2.86 0.10 4.85; H21 2.80 1.13 4.47; H22 2.88 0.12 5.96; H23 3.82 -0.32 4.50; N24 1.74 -0.71 4.34; C25 1.98 -2.11 4.74; H26 1.89 -2.25 5.83; H27 1.28 -2.79 4.23; H28 3.00 -2.42 4.43; Cu(l) 0.67 2.19 2.69; Cu(l) -0.49 0.40 1.28; Cu(l) 1.68 -0.59 2.30; Cu(l) -1.03 -1.87 2.37"}, "doubts": ["Some of these results are doubtful; see the notes after them."], "notes_on_the_results": {"doubts": ["Al(N(CH3)2)3* moves distant atoms of the slab or the layer by up to 0.94 Å, so its energy may include a change of the face itself.", "The layer itself may not last. In rev-vdW-DF2 a structure of it in which one of the slab's atoms left its site lay 0.98 eV lower, and was set aside."]}, "run_times": ["a search for a fragment's layers with the learned potential PET-MAD (153 atoms): 6,309 s on 16 vCPUs (AMD EPYC).", "anneals by molecular dynamics, and relaxations with a learned potential, and not DFT (150 atoms): 49 s on one shared H100.", "relaxations with a learned potential, and not DFT, 2 runs (150 to 178 atoms): 2 to 41 s each on one shared H100.", "rev-vdW-DF2 relaxation of a slab in our DFT code, 9 runs (150 to 178 atoms): 153 to 1,838 s each on 16 vCPUs (AMD EPYC, Intel Xeon).", "a run of our DFT code that needed more memory, 3 runs (150 to 178 atoms): 396 to 640 s each on 16 vCPUs (AMD EPYC, Intel Xeon).", "rev-vdW-DF2 single point on a slab in our DFT code, with a search for lower electronic states, 3 runs (150 to 178 atoms): 205 to 579 s each on 32 vCPUs (AMD EPYC, Intel Xeon).", "a search for a fragment's poses with the learned potential PET-MAD (178 atoms): 3,017 s on 16 vCPUs (Intel Xeon).", "r²SCAN+rVV10 single point on a slab in our DFT code, with a search for lower electronic states, 2 runs (150 to 178 atoms): 415 to 1,121 s each on 16 vCPUs (Intel Xeon).", "optB88-vdW single point on a slab in our DFT code, with a search for lower electronic states, 2 runs (150 to 178 atoms): 139 to 187 s each on 16 vCPUs (Intel Xeon).", "RPBE single point on a slab in our DFT code, with a search for lower electronic states, 2 runs (150 to 178 atoms): 112 to 126 s each on 16 vCPUs (AMD EPYC, Intel Xeon).", "rev-vdW-DF2 single point on a slab in our DFT code, with a search for lower electronic states (150 atoms): 130 s on 16 vCPUs (Intel Xeon).", "rev-vdW-DF2 force constants of an adsorbate by finite differences in our DFT code, 5 runs (178 atoms): 1,522 to 10,347 s each on 16 vCPUs (AMD EPYC, Intel Xeon)."]}